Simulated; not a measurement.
{"formula": "Mg2SnGeP4", "space_group": "I-4", "property": "band gap", "method": {"name": "HSE06, without phonons or spin–orbit coupling, but for the values that name the coupling", "program": "dft", "known_error": "In our tests on 150 semiconductors to which it gave 1 to 4 eV, HSE06 missed the measured gap by 0.3 eV on average, and was up to about 1 eV too narrow in ionic ones."}, "notes": ["The change that spin–orbit coupling makes to the gap is from HSE06 made self-consistent with it."], "structure": {"cell": {"a": 5.828, "c": 11.08}, "sites": [["Mg", "2a", 0, 0, 0], ["Mg", "2c", 0, 0.5, 0.25], ["Sn", "2b", 0, 0, 0.5], ["Ge", "2d", 0, 0.5, 0.75], ["P", "8g", 0.2329, 0.2652, 0.6309]], "relaxed_in": "r²SCAN", "starting_structure": "a calculated one from the Open Quantum Materials Database"}, "values": {"band_gap_eV": 2.27, "gap_type": "direct", "valence_top_at": "Γ", "conduction_bottom_at": "Γ", "least_direct_gap_eV": 2.27, "band_gap_with_spin_orbit_eV": 2.26, "least_direct_gap_with_spin_orbit_eV": 2.26}, "ground_state": {"method": "r²SCAN", "program": "dft", "energy_above_hull_meV_per_atom": 7, "band_gap_eV": 1.88, "band_gap_with_spin_orbit_eV": 1.86, "magnetic_order": "none"}, "run_times": {"this_property": ["HSE06 single point with band energies, 2 runs (8 atoms): 16 s (16 k-points, bands at 1 k-point) and 23 s (4×4×4 k-mesh, bands at 2 k-points) on 16 vCPUs (AMD EPYC).", "HSE06+SOC single point with band energies (8 atoms, 16 k-points, bands at 1 k-point): 33 s on 16 vCPUs (AMD EPYC).", "Together these used 19 vCPU-minutes."]}}